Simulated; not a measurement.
{"formula": "Ti4Ni3Rh", "space_group": "R-3m", "property": "magnetic moments under pressure", "method": {"name": "r²SCAN, from cells of slightly less and more volume with the shape and atoms relaxed, at 0 K", "program": "dft", "known_error": "In our tests of r²SCAN on three strongly magnetic metals, the net moment's fall with pressure was within 12% of the measured one in two of them, but three times too small in YFe₂, and in 29 crystals whose d ln m/d ln V was 1 or more, another meta-GGA found no magnetic order in half, and typically differed by a factor of two in the rest."}, "notes": ["The remaining notes are on the crystal's structure and ground state.", "r²SCAN can give a metal moments that are too large, or that the real one lacks, and can choose the wrong order."], "caution": "Some of these results are doubtful; see the notes after them.", "structure": {"cell": {"a": 4.256, "c": 21.025}, "sites": [["Ti", "6c", 0, 0, 0.1198], ["Ti", "6c", 0, 0, 0.3698], ["Ni", "3a", 0, 0, 0], ["Ni", "6c", 0, 0, 0.2408], ["Rh", "3b", 0, 0, 0.5]], "relaxed_in": "r²SCAN", "starting_structure": "a calculated one from the Alexandria database"}, "values": {"log_moment_slope_with_log_volume": null, "hydrostatic_bulk_modulus_GPa": 168}, "ground_state": {"method": "r²SCAN", "program": "dft", "energy_above_hull_meV_per_atom": 64, "magnetic_order": "ferromagnetic", "kind_of_order_is_decided_in_this_method": false}, "notes_on_the_results": {"notes": ["With 2% less and more volume (steps of 0.02 in ln V), and the shape and atoms relaxed, in the same magnetic order, the pressure changes by +3.62 and −3.09 GPa, which is a bulk modulus of 168 GPa. Each 1% of volume changes a by 0.33% and c by 0.33%.", "The integral of the spin density's size, which is 0.24 μB per atom, changes by −7.70% when squeezed and by +27.36% when stretched. Those make no single slope, as where the spin state changes. The squeezed side alone gives a d ln m/d ln V of 3.85 and the stretched side 13.68, and neither counts as a result.", "In this method a strain lowers the structure's energy, so it is mechanically unstable, and these results are for it with its symmetry kept.", "The remaining notes are on the crystal's structure and ground state.", "The magnetic order is undecided, since the lowest states are too close to rank with confidence."]}, "run_times": {"this_property": ["r²SCAN relaxation in a fixed cell, 7 runs (8 atoms, 864 k-points, spin-polarised): from 16 s (3 steps) to 65 s (4 steps) on 16 vCPUs, summing to 3.6 min."]}}